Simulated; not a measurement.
{"formula": "BaSrMgTe3", "space_group": "Pnma", "property": "orbital make-up of the electronic states", "method": {"name": "r²SCAN+rVV10, with Löwdin's projections of the states", "program": "our DFT code", "known_error": "In our tests on 61 crystals, our DFT code and VASP agreed within 0.05 eV on a centre and 1 point on a share nine times in ten, but another choice of orbitals often changes a share by 10 to 60% of itself, and typically moves a centre by 0.1 eV, or by 0.3 for an early metal's d and 0.7 for a metal's p."}, "notes": ["Our DFT code projects the states on free atoms' orbitals, made orthogonal by Löwdin's method, and our own script averages over energy, so counts and shares are approximate.", "A shell's centre is the mean energy of the middle 80% of its filled states, over all its element's atoms, and its marks are the means around their 10% and 90% points. Its count includes its share of the bonds, so a formally empty shell has one too.", "Energies are from the valence-band top, and states are counted down to −17 eV. A shell may have gaps between its marks, so its centre is a mean and needn't be a level. Weight in a distant band can pull a mark far out, and the centre too.", "The shares of the highest filled and the lowest empty state are means over any states that are degenerate with them. Those within 0.3 eV can differ, since a flatter band nearby can outweigh that state.", "The rest of the states lies in shells that aren't named, such as most elements' outer s, or in no orbital, as between the atoms. Most metals' empty p shells aren't projected on, so their neighbours' counts and shares take in part of that weight.", "The empty d shells of Ba and Sr are projected on for the shares, and not for the counts.", "The d shells of Ba and Sr are wide enough to take in part of the neighbours' states, so their weight in the filled states can be too high.", "These states are calculated without spin–orbit coupling, which would split Ba 5p and Te 5p.", "The remaining notes are on the crystal's structure and ground state.", "The gap in r²SCAN+rVV10 is typically 20 to 30% too narrow, by our tests.", "With spin–orbit coupling a gap in r²SCAN+rVV10 is usually too narrow, so it needn't be nearer the real one than the gap without."], "caution": "The crystal's structure or ground state is in some doubt; see the notes after the results.", "values": {"filled_shells": {"Ba 5p": {"electrons_per_atom": 6.0, "centre_eV": -12.83, "lower_mark_eV": -13.0, "upper_mark_eV": -12.4}, "Te 5s": {"electrons_per_atom": 1.9, "centre_eV": -9.94, "lower_mark_eV": -10.4, "upper_mark_eV": -9.4}, "Te 5p": {"electrons_per_atom": 5.4, "centre_eV": -1.5, "lower_mark_eV": -2.9, "upper_mark_eV": -0.5}}, "shares_within_0.3_eV_of_the_valence_band_top_percent": {"Te 5p": 91, "Ba 5d": 3, "Sr 4d": 2, "Te 5s": 1, "the rest": 3}, "shares_within_0.3_eV_of_the_conduction_band_bottom_percent": {"Ba 5d": 60, "Sr 4d": 22, "Te 5p": 3, "the rest": 15}, "shares_of_the_highest_filled_state_percent": {"Te 5p": 94, "Ba 5d": 3, "Sr 4d": 1, "the rest": 2}, "shares_of_the_lowest_empty_state_percent": {"Ba 5d": 62, "Sr 4d": 23, "Te 5p": 1, "the rest": 14}}, "structure": {"cell": {"a": 9.724, "b": 4.729, "c": 18.441}, "sites": [["Ba", "4c", 0.0744, 0.25, 0.2089], ["Sr", "4c", 0.2477, 0.25, 0.9597], ["Mg", "4c", 0.1257, 0.25, 0.6328], ["Te", "4c", 0.0128, 0.25, 0.4044], ["Te", "4c", 0.192, 0.25, 0.7793], ["Te", "4c", 0.3783, 0.25, 0.5646]], "relaxed_in": "r²SCAN+rVV10", "starting_structure": "a calculated one from the Open Quantum Materials Database"}, "ground_state": {"method": "r²SCAN+rVV10", "program": "our DFT code", "energy_above_hull_meV_per_atom": 31, "magnetic_order": "none"}, "notes_on_the_results": {"notes": ["The highest energy at which Ba 5p holds most of the states is −12.67 eV, and the next band begins 1.95 eV above that.", "The remaining notes are on the crystal's structure and ground state.", "The ground state's band edges weren't searched for again with spin–orbit coupling, so its gap with that may be too wide."]}, "run_times": {"this_property": ["Our DFT code, r²SCAN+rVV10 single point with density of states, 2 runs (24 atoms, 54 k-points, 216-point k-mesh for the density of states): 1.8 to 1.9 min each on 16 vCPUs.", "Of these, the runs added for the analysis of the shells (methods run: r²SCAN+rVV10) used 28 vCPU-minutes.", "Of these, the runs added for the analysis of the band edges (methods run: r²SCAN+rVV10) used 31 vCPU-minutes.", "A calculation may also rest on runs that weren't added for it."]}}